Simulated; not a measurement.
{"formula": "TiTaC2", "space_group": "P4/mmm", "property": "pair of antisites", "of": {"defect": "Ta and Ti on each other's sites", "charge": 0}, "method": {"name": "r²SCAN supercell, relaxed in a fixed cell", "program": "dft", "known_error": "It wasn't checked against measurement; in seven tests a larger cell changed it by up to 0.34 eV, and may change it by more where the two atoms aren't neighbours or leave their sites."}, "notes": ["Two nearby atoms of unlike elements, from among Ta and Ti, were exchanged in a supercell of 68 atoms that repeats every 9.3 Å, and all atoms were relaxed in the fixed cell.", "The values leave out spin–orbit coupling."], "values": {"energy_to_exchange_two_nearby_atoms_eV": 0.09}, "structure": {"cell": {"a": 3.115, "c": 4.391}, "sites": [["Ti", "1a", 0, 0, 0], ["Ta", "1d", 0.5, 0.5, 0.5], ["C", "1b", 0, 0, 0.5], ["C", "1c", 0.5, 0.5, 0]], "relaxed_in": "r²SCAN", "starting_structure": "an ordered model of a disordered alloy, made by putting other elements into a structure from the Materials Project or the Crystallography Open Database and relaxing it with the learned potential PET-OMat"}, "ground_state": {"method": "r²SCAN", "program": "dft", "energy_above_hull_meV_per_atom": 0, "magnetic_order": "none"}, "notes_on_the_results": {"notes": ["The pair is Ta–Ti (3.11 Å), whose exchange takes 0.09 eV.", "The mean distance to the atoms that were nearest to each site goes from 2.20 to 2.19 Å with Ti on Ta's site (6 C) and from 2.20 to 2.21 Å with Ta on Ti's site (6 C).", "A learned potential (PET-OMat) gave DFT its first guess, and found no other low minimum by pushing the atoms around this pair, leaving aside any in which it goes back."]}, "run_times": {"this_property": ["The learned potential PET-OMat, relaxations of a supercell with an antisite pair (68 atoms, 1 defect position): 19 s on 16 vCPUs (AMD EPYC).", "r²SCAN relaxation in a fixed cell, 2 runs (68 atoms, 3×3×3 k-mesh, 4 steps): 63 s each on 16 vCPUs (AMD EPYC).", "r²SCAN single point, 4 runs: from 14 s (4 atoms, 3,570 k-points) to 3.7 min (68 atoms, 210 k-points) on 16 vCPUs (AMD EPYC), summing to 7.0 min.", "r²SCAN single point (4 atoms, 459 k-points): 9 s on 4 vCPUs (AMD EPYC).", "Together these used 2.5 vCPU-hours.", "Its runs, timed or not, include those on the perfect crystal."]}}